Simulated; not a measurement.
{"guest": "Zn", "face": "Al₃Sc(111)", "about": "Zn in place of Al, from the face inwards. That bears on whether it gathers at the face of a growing film of Al3Sc, or is buried in it. The face was cut from the crystal with a = 4.09 Å, with Al and Sc outermost.", "method": "Plane-wave PAW DFT in VASP 6.6.1, with its usual datasets at 450 eV. rev-vdW-DF2 made the structures, from the proposals of the learned potential PET-MAD. RPBE, BEEF-vdW and r²SCAN+rVV10 are single points on those, with all lengths scaled to each one's own lattice. The face is an ideal one, in a small cell with no other defect, and energies are electronic unless they say otherwise. The slab is Al54Sc18, 12.0 Å thick with its lowest 24 atoms held, in a cell of 0.87 nm² by 25.3 Å. Its k-mesh is 2×2 shifted for structures and 4×4 shifted for energies, which are extrapolated from a Gaussian smearing of 0.2 eV, and have a dipole correction. The slab's runs have no spin, and each state was tested for a magnet from one start in rev-vdW-DF2. Against rev-vdW-DF2's, lengths are +1.1% in RPBE, +0.1% in BEEF-vdW, -0.3% in r²SCAN+rVV10. The guest is counted from solid Zn, and the atom that it replaces from solid Al, which needn't be in equilibrium with this compound.", "search": "One Al atom was replaced in each of 3 of its planes. At each site, PET-MAD relaxed 32 starts up to 1.5 Å off the site, and DFT the lowest one or two that stayed within 2.4 Å of it and left the other atoms on theirs. Any structure in which whole planes of the film had slid was set aside, even if lower, since these values are for the unfaulted film. The guest may be lower between the atoms, on top of the face, or where a neighbour has filled the site, none of which is sought here, and nor is any barrier.", "known_errors": ["Our check against measurements, mostly quoted ones, had only lone atoms in pure metals, with no halogen and only two on a lattice site. It added the interstitials' zero-point energies. For the deepest H's energy against the enthalpy of solution in the bulk, in 14 cases (H), rev-vdW-DF2 was off by a mean 0.11 eV (24% of their mean size), and by 21% in the changes between them, which met our mark. The first figure is 42% in RPBE, 52% in BEEF-vdW and 23% in r²SCAN+rVV10. For the face's state against the deepest, beside the enthalpy of segregation, in 15 cases (C, S, Si and H), rev-vdW-DF2 was off by a mean 0.29 eV (23% of their mean size), and by 56% in the changes between them, which missed our mark. The first figure is 25% in RPBE, 25% in BEEF-vdW and 30% in r²SCAN+rVV10. Those on a lattice site were off by 0.70 eV (50%) and 0.75 eV (79%), against measurements that we had marked beforehand as weak.", "In random samples, the differences between a case's states and tops moved by a mean 0.01 eV (1% of their mean size) and at most 0.10 eV, in 174 cases, with two more k-points each way in rev-vdW-DF2. Lone atoms' formation energies then moved by a mean 0.01 eV (1% of their mean size) and at most 0.14 eV, in 171 cases. The Bader charges' grid wasn't tested.", "Our DFT code, a second code with its own datasets, differed on the energies between states and tops by a mean 0.02 eV (1% of their mean size) and at most 0.14 eV, in 122 cases, and in r²SCAN+rVV10 by a mean 0.02 eV (1% of their mean size) and at most 0.15 eV, in 122 cases. It didn't repeat the formation energies.", "On lattice sites, a larger slab moved those differences in rev-vdW-DF2 by a mean 0.11 eV (13% of their mean size) and at most 0.53 eV, in 18 cases, and the formation energies by a mean 0.09 eV (5% of their mean size) and at most 0.59 eV, in 20 cases.", "Between the atoms, a larger slab moved those differences in rev-vdW-DF2 by a mean 0.08 eV (4% of their mean size) and at most 0.37 eV, in 9 cases, and the formation energies by a mean 0.05 eV (4% of their mean size) and at most 0.20 eV, in 9 cases.", "With three times the starts, on the same potential, 1 of 119 states and 1 of 15 tops were new or over 0.05 eV lower."], "sites": [{"site_under_the_outermost_atoms_Å": 0.0, "the_guest_lies": "in the site", "formation_energy_eV": {"rev-vdW-DF2": 0.32, "RPBE": 0.26, "BEEF-vdW": 0.25, "r²SCAN+rVV10": 0.37, "range": "0.12 eV, 40% of their mean size", "signs": "agree"}, "energy_over_that_at_4.9_Å_eV": {"rev-vdW-DF2": 0.17, "RPBE": 0.11, "BEEF-vdW": 0.08, "r²SCAN+rVV10": 0.2, "range": "0.12 eV, 86% of their mean size", "signs": "agree"}, "in_rev-vdW-DF2": {"move_off_the_site_Å": 0.21, "height_over_the_clean_face's_outermost_atoms_Å": -0.2, "nearest_neighbours_Å": {"Al": [2.82, 2.82, 2.85, 2.85, 3.02, 3.02], "Sc": [2.9, 2.9, 2.94]}, "bader_charge_e": -0.62, "largest_move_of_a_film_atom_Å": 0.05, "it_and_its_neighbours_Å": "Zn 0.00 0.00 -0.20; Al -0.03 2.81 -0.05; Al 2.45 1.38 -0.05; Al 1.63 -0.05 -2.53; Al -0.86 1.39 -2.53; Sc 2.46 -1.53 -0.23; Sc -2.55 1.37 -0.23; Sc -0.87 -1.51 -2.57; Al -0.04 -3.02 -0.07; Al -2.59 -1.54 -0.07"}}, {"site_under_the_outermost_atoms_Å": 2.5, "the_guest_lies": "in the site", "formation_energy_eV": {"rev-vdW-DF2": 0.24, "RPBE": 0.24, "BEEF-vdW": 0.26, "r²SCAN+rVV10": 0.27, "range": "0.03 eV, 12% of their mean size", "signs": "agree"}, "energy_over_that_at_4.9_Å_eV": {"rev-vdW-DF2": 0.09, "RPBE": 0.09, "BEEF-vdW": 0.09, "r²SCAN+rVV10": 0.1, "range": "0.01 eV, of values near zero", "signs": "agree"}, "in_rev-vdW-DF2": {"move_off_the_site_Å": 0.0, "height_over_the_clean_face's_outermost_atoms_Å": -2.51, "nearest_neighbours_Å": {"Al": [2.83, 2.83, 2.93, 2.93, 2.93, 2.93, 2.95, 2.95], "Sc": [2.84, 2.9, 2.9, 2.93]}, "bader_charge_e": -0.74, "largest_move_of_a_film_atom_Å": 0.02, "it_and_its_neighbours_Å": "Zn 0.00 0.00 -2.51; Al 0.00 -2.83 -2.52; Al -2.45 -1.42 -2.52; Sc 0.85 1.47 -0.23; Sc 2.53 -1.43 -2.58; Sc -2.50 1.47 -2.58; Sc -0.82 -1.43 -4.93; Al 2.54 1.46 -2.52; Al 0.00 2.93 -2.52; Al -0.82 1.46 -4.92; Al 1.68 0.03 -4.92; Al 0.82 -1.42 -0.05; Al -1.64 0.01 -0.05"}}, {"site_under_the_outermost_atoms_Å": 4.9, "the_guest_lies": "in the site", "formation_energy_eV": {"rev-vdW-DF2": 0.15, "RPBE": 0.15, "BEEF-vdW": 0.18, "r²SCAN+rVV10": 0.17, "range": "0.03 eV, 18% of their mean size", "signs": "agree"}, "in_rev-vdW-DF2": {"move_off_the_site_Å": 0.01, "height_over_the_clean_face's_outermost_atoms_Å": -4.92, "nearest_neighbours_Å": {"Al": [2.87, 2.87, 2.88, 2.88, 2.89, 2.89, 2.92, 2.92], "Sc": [2.88, 2.9, 2.9, 2.92]}, "bader_charge_e": -0.74, "largest_move_of_a_film_atom_Å": 0.02, "it_and_its_neighbours_Å": "Zn 0.00 0.00 -4.92; Al -2.49 -1.44 -4.93; Al 0.00 -2.87 -4.93; Al 2.49 1.44 -4.93; Al 0.00 2.88 -4.93; Sc 0.84 1.45 -2.58; Al -0.83 1.44 -7.29; Al 1.66 0.00 -7.29; Sc 2.51 -1.45 -4.92; Sc -2.51 1.45 -4.92; Al 0.86 -1.44 -2.54; Al -1.68 0.02 -2.54; Sc -0.84 -1.45 -7.31"}}], "run_times": ["rev-vdW-DF2 single points on a crystal at several volumes in VASP, 3 runs (1 to 4 atoms): 364 to 471 s each on 16 vCPUs (AMD EPYC).", "RPBE single points on a crystal at several volumes in VASP, 3 runs (1 to 4 atoms): 19 to 47 s each on 16 vCPUs (AMD EPYC).", "BEEF-vdW single points on a crystal at several volumes in VASP, 3 runs (1 to 4 atoms): 263 to 408 s each on 16 vCPUs (AMD EPYC, Intel Xeon).", "r²SCAN+rVV10 single points on a crystal at several volumes in VASP, 3 runs (1 to 4 atoms): 100 to 170 s each on 16 vCPUs (AMD EPYC).", "a search with the learned potential PET-MAD, 4 runs (72 atoms): 41 to 73 s each on 16 vCPUs (AMD EPYC, Intel Xeon).", "rev-vdW-DF2 relaxation of a slab in VASP, with the learned potential PET-MAD choosing the steps, 5 runs (72 atoms): 397 to 426 s each on 16 vCPUs (AMD EPYC).", "rev-vdW-DF2 single point on a slab in VASP, with Bader's charges by critic2, 4 runs (72 atoms): 435 to 592 s each on 16 vCPUs (AMD EPYC, Intel Xeon).", "RPBE, BEEF-vdW and r²SCAN+rVV10 single points on a slab in VASP, 4 runs (72 atoms): 2,235 to 3,675 s each on 16 vCPUs (AMD EPYC).", "rev-vdW-DF2 test for spin in VASP, 4 runs (72 atoms): 746 to 3,321 s each on 16 vCPUs (AMD EPYC, Intel Xeon)."]}